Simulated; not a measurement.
{"formula": "Sc2Mo3O12", "space_group": "Pbcn", "property": "band gap", "method": {"name": "HSE06, without phonons or spin–orbit coupling, but for the values that name the coupling", "program": "dft"}, "notes": ["Coordinates of k are in the reciprocal axes of the conventional cell."], "values": {"band_gap_eV": 5.15, "gap_type": "indirect", "valence_top_at": "Γ", "conduction_bottom_at": "zone-boundary point k = (0, 0.5, 0)", "least_direct_gap_eV": 5.24, "least_direct_gap_at": "zone-boundary point k = (0, 0.5, 0)", "band_gap_with_spin_orbit_eV": 5.15}, "structure": {"cell": {"a": 13.296, "b": 9.591, "c": 9.686}, "sites": [["Sc", "8d", 0.119, 0.2492, 0.0349], ["Mo", "4c", 0, 0.9753, 0.25], ["Mo", "8d", 0.1447, 0.3968, 0.3804], ["O", "8d", 0.0275, 0.3231, 0.4225], ["O", "8d", 0.0592, 0.13, 0.8749], ["O", "8d", 0.0909, 0.0824, 0.1706], ["O", "8d", 0.1402, 0.4216, 0.9074], ["O", "8d", 0.1709, 0.3638, 0.2049], ["O", "8d", 0.2386, 0.3226, 0.4859]], "relaxed_in": "r²SCAN", "starting_structure": "a calculated one from the Materials Project"}, "ground_state": {"method": "r²SCAN", "program": "dft", "energy_above_hull_meV_per_atom": 0, "band_gap_eV": 4.05, "magnetic_order": "none"}, "notes_on_the_results": {"notes": ["Spin–orbit coupling doesn't change the gap in r²SCAN on this structure, and so is taken not to change HSE06's."], "on_the_method": {"known_error": "In our tests on 35 oxides of early transition metals to which it gave over 4 eV, HSE06's gap was always wider than the measured one, mostly an edge of absorption, by 1.0 eV on average."}}, "run_times": {"this_property": ["HSE06 single point with band energies (68 atoms, 4 k-points, bands at 4 k-points): 69 s on 32 vCPUs (AMD EPYC).", "r²SCAN+SOC single point with band energies (68 atoms, 8 k-points, with a search for the band edges over many further k-points): 79 s on 16 vCPUs (AMD EPYC).", "Together these used 58 vCPU-minutes.", "Of these, the runs added for a study of the band edges with spin–orbit coupling (methods run: r²SCAN+SOC) used 21 vCPU-minutes.", "A calculation may also rest on runs that weren't added for it."]}}